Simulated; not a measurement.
{"formula": "CaC2", "space_group": "I4/mmm", "property": "relaxed structure and ground state", "method": {"name": "vdW-DF2", "program": "VASP 6.6.1", "in_general": "The crystal is relaxed with density functional theory in VASP, a plane-wave PAW code, using vdW-DF2, a nonlocal van der Waals functional, with spin. DFT starts from a learned potential's guess (PET-MAD or PET-OMat) where that lies near the starting structure, and from the starting structure too where the guess goes far. A few collinear magnetic orders are tried wherever a moment survives, and the relaxation keeps the starting symmetry unless such an order lowers it. All this is at 0 K, for perfectly ordered crystals, without zero-point energy, spin–orbit coupling or a Hubbard U. VASP gives the energies, forces and stresses, and our own optimiser moves the atoms and the cell, with the stress corrected for the finite cutoff."}, "values": {"volume_Å3_per_atom": 16.63, "density_g_per_cm3": 2.13, "formation_energy_eV_per_atom": -0.349, "band_gap_eV": 1.72, "least_direct_gap_eV": 2.65, "magnetic_order": "none"}, "structure": {"cell": {"a": 3.94, "c": 6.43}, "sites": [["Ca", "2a", 0, 0, 0], ["C", "4e", 0, 0, 0.4025]], "relaxed_in": "vdW-DF2", "starting_structure": "a calculated one from the Materials Project", "before_relaxation": {"space_group": "I4/mmm", "cell": {"a": 3.869, "c": 6.404}, "sites": [["Ca", "2a", 0, 0, 0], ["C", "4e", 0, 0, 0.4021]]}}, "notes_on_the_results": {"notes": ["Relaxed CaC₂: space group I4/mmm, 3 atoms in the primitive cell, 16.63 Å³ per atom, 2.13 g/cm³", "Neighbours: Ca has 10 C (2 at 2.59 and 8 at 2.86 Å). C has 1 C at 1.25 Å and 5 Ca (1 at 2.59 and 4 at 2.86 Å). The shortest Ca–Ca distance is 3.94 Å.", "Formation energy: −0.349 eV per atom, from fcc Ca (space group Fm-3m) and graphite (space group P6_3/mmc).", "Magnetism: no moments survive from a start with parallel spins.", "Band gap (vdW-DF2): 1.72 eV, indirect, from a point near k = (0, 0, 0.92) to the zone-boundary point k = (0.5, 0.5, 0). The least direct gap is 2.65 eV, at the zone-boundary point k = (0.5, 0.5, 0). Here k is in the reciprocal axes of the conventional cell."]}, "run_times": {"this_calculation": ["VASP, vdW-DF2 single point, 2 runs (3 atoms): 53 s (5×5×5 k-mesh, spin-polarised, light settings) and 66 s (432 k-points) on 16 vCPUs (AMD EPYC).", "The learned potential PET-OMat, finite-difference Hessian to precondition DFT's relaxation (3 atoms): 11 s on 4 vCPUs (AMD EPYC).", "VASP, vdW-DF2 relaxation (3 atoms, 5×5×5 k-mesh, 5 steps): 1.7 min on 16 vCPUs (AMD EPYC).", "VASP, vdW-DF2 single point with band energies (3 atoms, 200 k-points, bands at 119 k-points): 81 s on 16 vCPUs (AMD EPYC).", "Together these used 81 vCPU-minutes."]}}